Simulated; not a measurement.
{"formula": "ScCoGa", "space_group": "P-62m", "property": "magnetic ground state among collinear orders", "method": {"name": "r²SCAN", "program": "dft", "known_error": "On metals of V to Ni other than oxides and halides in our tests, it told rightly whether a magnet has a net moment or is an antiferromagnet in 82 of 96, made strong magnets' net moments 14% too large on average, and gave moments to 13 of 22 that have no magnetic order. Its competing phases and elements may have used any of our builds. Put on one zero, their energies agreed within 0.13 meV per atom in nine of ten, but about one magnetic run in fifty ended in another state."}, "notes": ["The moments are spins alone, and a site's is that within a sphere whose radius is about 0.4 of its atom's shortest bond.", "A label such as Co1 counts that element's sites, in the structure's order.", "r²SCAN puts the magnetic metals Cr, Fe and Co too low in energy beside many of their compounds, so one that has been made can seem unstable, most of all where that element is among its competing phases.", "Plain r²SCAN's moments in the antiferromagnetic metals that we tested were about right where the measured ones are large, but 1 to 2 μB too high where those are about 2 μB or less. Plain r²SCAN also gives moments, small or large, to many metals that have no magnetic order."], "caution": "Some of these results are doubtful; see the notes after them.", "values": {"magnetic_order": "antiferromagnetic", "kind_of_order_is_decided_in_this_method": true, "net_moment_μB_per_formula_unit": 0.0, "site_moments_μB": {"Sc": [0.13, -0.13, 0.03, -0.03], "Co1": [0.97, -0.97], "Co2": [1.15, -1.15]}, "list_of_orders": [{"order": "spins opposed in none of the Co2–Co2 pairs at 3.35 Å, all at 3.98 Å and half of the Co1–Co2 pairs at 4.32 Å", "energy_meV_per_magnetic_atom": -19.7}, {"order": "the ground state's order (spins opposed in none of the Co2–Co2 pairs at 3.35 Å, 2/3 at 3.98 Å and 2/3 of the Co1–Co2 pairs at 4.32 Å)", "energy_meV_per_magnetic_atom": -17.4}, {"order": "spins opposed in none of the Co2–Co2 pairs at 3.35 Å, 2/3 at 3.98 Å and 1/3 of the Co1–Co2 pairs at 4.32 Å", "energy_meV_per_magnetic_atom": -12.6}, {"order": "parallel spins (0.7 to 1.0 μB on Co)", "energy_meV_per_magnetic_atom": 0}]}, "structure": {"cell": {"a": 6.93, "c": 3.336}, "sites": [["Sc", "3f", 0.4001, 0, 0], ["Co", "1a", 0, 0, 0], ["Co", "2d", "1/3", "2/3", 0.5], ["Ga", "3g", 0.7355, 0, 0.5]], "relaxed_in": "r²SCAN", "starting_structure": "a calculated one from the Alexandria database"}, "ground_state": {"method": "r²SCAN", "program": "dft", "energy_above_hull_meV_per_atom": 77}, "notes_on_the_results": {"notes": ["By their coarse meshes of k-points, the list's energies can be several meV off.", "Another structure of this formula, one built by analogy with a form of YCoGa, in space group Pnma, lies 41 meV per atom below the crystal.", "Spins are parallel out to 3.34 Å, and opposed in 2/3 of the Co2–Co2 pairs at 4.00 Å and in 2/3 of the Co1–Co2 pairs at 4.33 Å. The spins form alternating (110) layers, 3.5 Å apart.", "This is the lowest state found from ten collinear starts. The list's distances and energies, per Co, are from rougher runs with fewer k-points, on the structure relaxed from parallel spins. With the two compared states relaxed and with the full k-points, this state lies 24 meV per Co below parallel spins. The order that is lowest in the list ends 3.8 meV per Co above this one. The list leaves out further states, from −5.5 up.", "In its magnetic order, a distortion strains the crystal by up to 1.1% and shifts atoms by up to 0.08 Å, which is averaged out in the structure that is given."]}}